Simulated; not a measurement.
{"material": "amorphous Zr₀.₈Sr₀.₂O₁.₈ on GaN", "family": "amorphous insulators on GaN and silicon carbide", "design": {"channel": "GaN", "host": "Zr", "guest": "Sr", "share": 0.2, "nitrogen": 0}, "what": "one periodic stack of amorphous Zr₀.₈Sr₀.₂O₁.₈ and GaN(0001), with two interfaces", "formula": "Ga120Sr7Zr28H18N120O72", "method": "Quenched from the melt with the learned potential PET-MAD, and partly relaxed in r²SCAN with the channel's inner planes held. The barriers use this stack's line-up, HSE06 edges for the channel, and dielectric-dependent PBE0 edges for the vibrating glass. The channel is two mirrored halves, whose backs are capped with hydrogen and face each other across a gap.", "check_against_measurements": {"summary": "Barriers for holes were compared with 18 photoemission values from three groups, mostly of simple oxides on GaN. A change of insulator within one group's values was 0.63 eV off, against 1.03 eV for predicting no change, but among the metal oxides alone it was hardly better than predicting no change. Barriers for electrons failed the same check (1.6 eV off, no better than no change), and oxynitrides, the interface's own dipole and the other properties are unchecked.", "properties": {"barrier for holes": {"bar": "missed, with an error in a change of 0.63 eV, where 0.5 was allowed and predicting no change gives 1.03", "least_change_taken_as_resolved": "0.65 eV"}}, "failed": {"barrier for electrons": "an error in a change of 1.63 eV, against a bar of 0.50 and 1.60 for predicting no change"}}, "known_limit": "Against 12 measured cases on GaN and SiC, ten of this method's conduction edges were within about 0.8 eV, as often high as low. MgO's was about 3 eV too low, and that of an oxide of Al and Ti 1.5 eV too high. So a change in the barrier for electrons between insulators was no better than predicting none.", "caveats": ["By our own rule, a cell is partly crystallised if its cations' strongest Bragg peak is over half a perfect crystal's. Glassy ones have 0.15 to 0.4 of it, and some lie between.", "The hybrid's gaps of these glasses can miss those of real films by about 2 eV either way. Silica's is 9.9 eV against a measured 8.9 (Afanas'ev and Stesmans, 2000), and MgO's barriers on GaN are 2.3 eV for holes and 0.1 for electrons, against a measured 1.2 and 2.8 (Supardan and colleagues, 2019)."], "against_photoemission": "This very pair wasn't compared. In the check's ZrO₂ on GaN, the insulator's conduction edge over the channel's valence edge is 0.32 eV below one group's measured value, and the barrier for holes is 0.75 eV above one group's measured value. This design may miss by another amount.", "quench_ps": 13.8, "partly_crystallised": false, "strongest_bragg_peak_of_the_cations": 0.306, "barriers_ev": {"electrons": 1.775, "holes": 0.896}, "r2scan_gap_at_one_k_point_ev": 2.378, "largest_force_left_ev_angstrom": 0.095, "structure_from_learned_potential": {"lattice_angstrom": [[9.567, 5.524, 0.0], [-9.567, 5.524, 0.0], [0.0, 0.0, 45.239]], "sites_fractional": [["Ga", 0.0066, 0.5025, 0.6211], ["Ga", 0.1696, 0.8335, 0.6212], ["Ga", 0.9972, 0.9998, 0.6221], ["Ga", 0.1692, 0.3324, 0.6198], ["Ga", 0.3352, 0.6667, 0.6187], ["Ga", 0.3333, 0.1657, 0.6212], ["Ga", 0.4994, 0.4983, 0.6211], ["Ga", 0.6663, 0.8356, 0.6213], ["Ga", 0.4997, 0.9989, 0.6209], ["Ga", 0.6645, 0.3303, 0.6209], ["Ga", 0.8348, 0.6673, 0.6131], ["Ga", 0.8344, 0.169, 0.6185], ["N", 0.1687, 0.6681, 0.6055], ["N", 0.3337, 0.0001, 0.6065], ["N", 0.1651, 0.1624, 0.6066], ["N", 0.3361, 0.4997, 0.6058], ["N", 0.5018, 0.834, 0.6057], ["N", 0.5002, 0.334, 0.6063], ["N", 0.6664, 0.6668, 0.6066], ["N", 0.8322, 0.9997, 0.6063], ["N", 0.6662, 0.167, 0.6056], ["N", 0.8349, 0.4987, 0.6073], ["N", 0.0023, 0.8348, 0.6064], ["N", 0.0022, 0.3354, 0.6055], ["Ga", 0.1669, 0.667, 0.5628], ["Ga", 0.3338, 0.0003, 0.5633], ["Ga", 0.1666, 0.166, 0.5634], ["Ga", 0.3335, 0.4997, 0.5628], ["Ga", 0.5004, 0.834, 0.5629], ["Ga", 0.4997, 0.3332, 0.5632], ["Ga", 0.6646, 0.6667, 0.5624], ["Ga", 0.8333, 0.9998, 0.5631], ["Ga", 0.6662, 0.1662, 0.5628], ["Ga", 0.8336, 0.4977, 0.5626], ["Ga", 0.0026, 0.8358, 0.5625], ["Ga", 0.0006, 0.3337, 0.5627], ["N", 0.0, 0.5, 0.5487], ["N", 0.1667, 0.8333, 0.5487], ["N", 0.0, 0.0, 0.5487], ["N", 0.1667, 0.3333, 0.5487], ["N", 0.3333, 0.6667, 0.5487], ["N", 0.3333, 0.1667, 0.5487], ["N", 0.5, 0.5, 0.5487], ["N", 0.6667, 0.8333, 0.5487], ["N", 0.5, 0.0, 0.5487], ["N", 0.6667, 0.3333, 0.5487], ["N", 0.8333, 0.6667, 0.5487], ["N", 0.8333, 0.1667, 0.5487], ["Ga", 0.0, 0.5, 0.5054], ["Ga", 0.1667, 0.8333, 0.5054], ["Ga", 0.0, 0.0, 0.5054], ["Ga", 0.1667, 0.3333, 0.5054], ["Ga", 0.3333, 0.6667, 0.5054], ["Ga", 0.3333, 0.1667, 0.5054], ["Ga", 0.5, 0.5, 0.5054], ["Ga", 0.6667, 0.8333, 0.5054], ["Ga", 0.5, 0.0, 0.5054], ["Ga", 0.6667, 0.3333, 0.5054], ["Ga", 0.8333, 0.6667, 0.5054], ["Ga", 0.8333, 0.1667, 0.5054], ["N", 0.1667, 0.6667, 0.4912], ["N", 0.3333, 1.0, 0.4912], ["N", 0.1667, 0.1667, 0.4912], ["N", 0.3333, 0.5, 0.4912], ["N", 0.5, 0.8333, 0.4912], ["N", 0.5, 0.3333, 0.4912], ["N", 0.6667, 0.6667, 0.4912], ["N", 0.8333, 1.0, 0.4912], ["N", 0.6667, 0.1667, 0.4912], ["N", 0.8333, 0.5, 0.4912], ["N", 0.0, 0.8333, 0.4912], ["N", 1.0, 0.3333, 0.4912], ["Ga", 0.1667, 0.6667, 0.448], ["Ga", 0.3333, 1.0, 0.448], ["Ga", 0.1667, 0.1667, 0.448], ["Ga", 0.3333, 0.5, 0.448], ["Ga", 0.5, 0.8333, 0.448], ["Ga", 0.5, 0.3333, 0.448], ["Ga", 0.6667, 0.6667, 0.448], ["Ga", 0.8333, 1.0, 0.448], ["Ga", 0.6667, 0.1667, 0.448], ["Ga", 0.8333, 0.5, 0.448], ["Ga", 0.0, 0.8333, 0.448], ["Ga", 1.0, 0.3333, 0.448], ["N", 0.0, 0.5, 0.4338], ["N", 0.1667, 0.8333, 0.4338], ["N", 0.0, 0.0, 0.4338], ["N", 0.1667, 0.3333, 0.4338], ["N", 0.3333, 0.6667, 0.4338], ["N", 0.3333, 0.1667, 0.4338], ["N", 0.5, 0.5, 0.4338], ["N", 0.6667, 0.8333, 0.4338], ["N", 0.5, 0.0, 0.4338], ["N", 0.6667, 0.3333, 0.4338], ["N", 0.8333, 0.6667, 0.4338], ["N", 0.8333, 0.1667, 0.4338], ["Ga", 0.0, 0.5, 0.3906], ["Ga", 0.1667, 0.8333, 0.3906], ["Ga", 0.0, 0.0, 0.3906], ["Ga", 0.1667, 0.3333, 0.3906], ["Ga", 0.3333, 0.6667, 0.3906], ["Ga", 0.3333, 0.1667, 0.3906], ["Ga", 0.5, 0.5, 0.3906], ["Ga", 0.6667, 0.8333, 0.3906], ["Ga", 0.5, 0.0, 0.3906], ["Ga", 0.6667, 0.3333, 0.3906], ["Ga", 0.8333, 0.6667, 0.3906], ["Ga", 0.8333, 0.1667, 0.3906], ["N", 0.1667, 0.6667, 0.3764], ["N", 0.3333, 1.0, 0.3764], ["N", 0.1667, 0.1667, 0.3764], ["N", 0.3333, 0.5, 0.3764], ["N", 0.5, 0.8333, 0.3764], ["N", 0.5, 0.3333, 0.3764], ["N", 0.6667, 0.6667, 0.3764], ["N", 0.8333, 1.0, 0.3764], ["N", 0.6667, 0.1667, 0.3764], ["N", 0.8333, 0.5, 0.3764], ["N", 0.0, 0.8333, 0.3764], ["N", 1.0, 0.3333, 0.3764], ["H", 0.3333, 1.0, 0.3539], ["H", 0.1667, 0.1667, 0.3539], ["H", 0.3333, 0.5, 0.3539], ["H", 0.5, 0.8333, 0.3539], ["H", 0.6667, 0.6667, 0.3539], ["H", 0.6667, 0.1667, 0.3539], ["H", 0.8333, 0.5, 0.3539], ["H", 0.0, 0.8333, 0.3539], ["H", 1.0, 0.3333, 0.3539], ["Ga", 0.0022, 0.499, 0.0068], ["Ga", 0.1672, 0.836, 0.0015], ["Ga", 0.9962, 0.9946, 0.0004], ["Ga", 0.1816, 0.3268, 0.0008], ["Ga", 0.3379, 0.6691, 0.9996], ["Ga", 0.3235, 0.1791, 0.0018], ["Ga", 0.5041, 0.5012, 0.996], ["Ga", 0.6644, 0.8352, 0.9997], ["Ga", 0.497, 0.0024, 0.9967], ["Ga", 0.664, 0.3329, 0.9986], ["Ga", 0.8347, 0.6686, 0.999], ["Ga", 0.8281, 0.1661, 0.997], ["N", 0.1692, 0.6675, 0.0143], ["N", 0.3331, 0.0088, 0.0125], ["N", 0.1519, 0.1547, 0.0182], ["N", 0.3393, 0.5041, 0.0134], ["N", 0.4981, 0.8389, 0.014], ["N", 0.5026, 0.3375, 0.0137], ["N", 0.6686, 0.6681, 0.0134], ["N", 0.8318, 0.0026, 0.0131], ["N", 0.6636, 0.1674, 0.0131], ["N", 0.8331, 0.4981, 0.0134], ["N", 0.9986, 0.8297, 0.015], ["N", 0.0063, 0.3313, 0.0111], ["Ga", 0.169, 0.6683, 0.0582], ["Ga", 0.3347, 0.0022, 0.0566], ["Ga", 0.1648, 0.1645, 0.0594], ["Ga", 0.3355, 0.5011, 0.0567], ["Ga", 0.5004, 0.835, 0.0569], ["Ga", 0.5008, 0.3349, 0.0569], ["Ga", 0.6664, 0.6666, 0.0565], ["Ga", 0.8334, 0.0003, 0.0566], ["Ga", 0.6657, 0.1662, 0.0564], ["Ga", 0.8312, 0.4999, 0.0577], ["Ga", 0.9995, 0.8332, 0.0576], ["Ga", 0.0006, 0.3302, 0.0571], ["N", 0.0, 0.5, 0.0716], ["N", 0.1667, 0.8333, 0.0716], ["N", 0.0, 0.0, 0.0716], ["N", 0.1667, 0.3333, 0.0716], ["N", 0.3333, 0.6667, 0.0716], ["N", 0.3333, 0.1667, 0.0716], ["N", 0.5, 0.5, 0.0716], ["N", 0.6667, 0.8333, 0.0716], ["N", 0.5, 0.0, 0.0716], ["N", 0.6667, 0.3333, 0.0716], ["N", 0.8333, 0.6667, 0.0716], ["N", 0.8333, 0.1667, 0.0716], ["Ga", 0.0, 0.5, 0.1148], ["Ga", 0.1667, 0.8333, 0.1148], ["Ga", 0.0, 0.0, 0.1148], ["Ga", 0.1667, 0.3333, 0.1148], ["Ga", 0.3333, 0.6667, 0.1148], ["Ga", 0.3333, 0.1667, 0.1148], ["Ga", 0.5, 0.5, 0.1148], ["Ga", 0.6667, 0.8333, 0.1148], ["Ga", 0.5, 0.0, 0.1148], ["Ga", 0.6667, 0.3333, 0.1148], ["Ga", 0.8333, 0.6667, 0.1148], ["Ga", 0.8333, 0.1667, 0.1148], ["N", 0.1667, 0.6667, 0.129], ["N", 0.3333, 1.0, 0.129], ["N", 0.1667, 0.1667, 0.129], ["N", 0.3333, 0.5, 0.129], ["N", 0.5, 0.8333, 0.129], ["N", 0.5, 0.3333, 0.129], ["N", 0.6667, 0.6667, 0.129], ["N", 0.8333, 1.0, 0.129], ["N", 0.6667, 0.1667, 0.129], ["N", 0.8333, 0.5, 0.129], ["N", 0.0, 0.8333, 0.129], ["N", 1.0, 0.3333, 0.129], ["Ga", 0.1667, 0.6667, 0.1722], ["Ga", 0.3333, 1.0, 0.1722], ["Ga", 0.1667, 0.1667, 0.1722], ["Ga", 0.3333, 0.5, 0.1722], ["Ga", 0.5, 0.8333, 0.1722], ["Ga", 0.5, 0.3333, 0.1722], ["Ga", 0.6667, 0.6667, 0.1722], ["Ga", 0.8333, 1.0, 0.1722], ["Ga", 0.6667, 0.1667, 0.1722], ["Ga", 0.8333, 0.5, 0.1722], ["Ga", 0.0, 0.8333, 0.1722], ["Ga", 1.0, 0.3333, 0.1722], ["N", 0.0, 0.5, 0.1864], ["N", 0.1667, 0.8333, 0.1864], ["N", 0.0, 0.0, 0.1864], ["N", 0.1667, 0.3333, 0.1864], ["N", 0.3333, 0.6667, 0.1864], ["N", 0.3333, 0.1667, 0.1864], ["N", 0.5, 0.5, 0.1864], ["N", 0.6667, 0.8333, 0.1864], ["N", 0.5, 0.0, 0.1864], ["N", 0.6667, 0.3333, 0.1864], ["N", 0.8333, 0.6667, 0.1864], ["N", 0.8333, 0.1667, 0.1864], ["Ga", 0.0, 0.5, 0.2296], ["Ga", 0.1667, 0.8333, 0.2296], ["Ga", 0.0, 0.0, 0.2296], ["Ga", 0.1667, 0.3333, 0.2296], ["Ga", 0.3333, 0.6667, 0.2296], ["Ga", 0.3333, 0.1667, 0.2296], ["Ga", 0.5, 0.5, 0.2296], ["Ga", 0.6667, 0.8333, 0.2296], ["Ga", 0.5, 0.0, 0.2296], ["Ga", 0.6667, 0.3333, 0.2296], ["Ga", 0.8333, 0.6667, 0.2296], ["Ga", 0.8333, 0.1667, 0.2296], ["N", 0.1667, 0.6667, 0.2438], ["N", 0.3333, 1.0, 0.2438], ["N", 0.1667, 0.1667, 0.2438], ["N", 0.3333, 0.5, 0.2438], ["N", 0.5, 0.8333, 0.2438], ["N", 0.5, 0.3333, 0.2438], ["N", 0.6667, 0.6667, 0.2438], ["N", 0.8333, 1.0, 0.2438], ["N", 0.6667, 0.1667, 0.2438], ["N", 0.8333, 0.5, 0.2438], ["N", 0.0, 0.8333, 0.2438], ["N", 1.0, 0.3333, 0.2438], ["H", 0.3333, 1.0, 0.2663], ["H", 0.1667, 0.1667, 0.2663], ["H", 0.3333, 0.5, 0.2663], ["H", 0.5, 0.8333, 0.2663], ["H", 0.6667, 0.6667, 0.2663], ["H", 0.6667, 0.1667, 0.2663], ["H", 0.8333, 0.5, 0.2663], ["H", 0.0, 0.8333, 0.2663], ["H", 1.0, 0.3333, 0.2663], ["O", 0.7083, 0.0294, 0.715], ["Zr", 0.1445, 0.2485, 0.7915], ["Zr", 0.2894, 0.0529, 0.8062], ["Zr", 0.6643, 0.1473, 0.6859], ["O", 0.9152, 0.6775, 0.9038], ["Zr", 0.8337, 0.7904, 0.8719], ["O", 0.5553, 0.5357, 0.9557], ["O", 0.3087, 0.2078, 0.7799], ["O", 0.0214, 0.4903, 0.8582], ["O", 0.7353, 0.1255, 0.8342], ["O", 0.0941, 0.3554, 0.8182], ["O", 0.3539, 0.4656, 0.7809], ["O", 0.36, 0.5071, 0.9118], ["O", 0.8388, 0.1857, 0.6596], ["Zr", 0.7434, 0.5138, 0.9256], ["O", 0.1972, 0.8583, 0.9044], ["O", 0.6601, 0.8192, 0.6622], ["O", 0.5844, 0.2282, 0.7149], ["Zr", 0.8255, 0.9453, 0.6938], ["Zr", 0.4971, 0.2976, 0.8632], ["O", 0.6502, 0.7639, 0.7166], ["O", 0.504, 0.1835, 0.9024], ["O", 0.353, 0.6821, 0.9589], ["O", 0.4809, 0.0046, 0.955], ["Sr", 0.4869, 0.8793, 0.7588], ["O", 0.0241, 0.9673, 0.8997], ["Zr", 0.8785, 0.1738, 0.748], ["Zr", 0.6657, 0.1919, 0.7998], ["O", 0.9758, 0.1483, 0.7089], ["O", 0.6559, 0.6423, 0.7779], ["O", 0.6565, 0.3429, 0.9568], ["O", 0.285, 0.286, 0.9729], ["Sr", 0.7749, 0.5508, 0.8154], ["O", 0.6014, 0.463, 0.8949], ["O", 0.173, 0.8234, 0.9609], ["O", 0.1706, 0.7879, 0.7222], ["Zr", 0.1497, 0.5621, 0.8185], ["Zr", 0.1987, 0.6878, 0.6868], ["O", 0.8669, 0.6701, 0.9586], ["O", 0.8304, 0.3155, 0.7708], ["O", 0.6153, 0.3465, 0.774], ["Zr", 0.4566, 0.3764, 0.7556], ["O", 0.0332, 0.512, 0.6614], ["Zr", 0.4952, 0.6018, 0.8184], ["Sr", 0.485, 0.9264, 0.8564], ["O", 0.0063, 0.9779, 0.9599], ["O", 0.9678, 0.9716, 0.6619], ["Zr", 0.4892, 0.6589, 0.688], ["O", 0.5045, 0.501, 0.663], ["Zr", 0.4904, 0.3257, 0.6868], ["Zr", 0.754, 0.3883, 0.7384], ["Zr", 0.5329, 0.686, 0.9309], ["O", 0.1258, 0.5017, 0.7114], ["Zr", 0.0907, 0.1242, 0.8684], ["Zr", 0.0899, 0.7129, 0.7631], ["Zr", 0.7521, 0.6856, 0.7395], ["O", 0.5185, 0.7865, 0.808], ["Zr", 0.2639, 0.5258, 0.7436], ["O", 0.913, 0.8639, 0.7212], ["Sr", 0.8391, 0.0136, 0.9273], ["O", 0.6501, 0.3177, 0.6616], ["O", 0.7242, 0.1161, 0.8953], ["O", 0.3611, 0.2451, 0.7221], ["O", 0.5094, 0.4237, 0.8297], ["O", 0.4752, 0.8185, 0.9063], ["O", 0.2298, 0.7505, 0.8422], ["O", 0.3464, 0.6718, 0.6596], ["O", 0.9645, 0.0912, 0.776], ["O", 0.8863, 0.6034, 0.7467], ["O", 0.147, 0.8841, 0.7843], ["Sr", 0.3908, 0.3101, 0.9281], ["O", 0.3726, 0.7148, 0.7153], ["O", 0.4114, 0.502, 0.7222], ["O", 0.1428, 0.109, 0.8258], ["O", 0.6375, 0.486, 0.722], ["O", 0.0993, 0.3369, 0.7548], ["O", 0.7995, 0.1717, 0.9574], ["O", 0.4645, 0.051, 0.7902], ["O", 0.5176, 0.0059, 0.661], ["O", 0.956, 0.7362, 0.8484], ["O", 0.1641, 0.3299, 0.6598], ["O", 0.8826, 0.9804, 0.8576], ["O", 0.1705, 0.8236, 0.6615], ["Zr", 0.0855, 0.6971, 0.8742], ["Zr", 0.0322, 0.8412, 0.9345], ["O", 0.1835, 0.6181, 0.9046], ["O", 0.4003, 0.1015, 0.8437], ["O", 0.7059, 0.0583, 0.7749], ["O", 0.295, 0.2601, 0.8775], ["Zr", 0.6446, 0.1775, 0.9294], ["Sr", 0.161, 0.0015, 0.6979], ["Sr", 0.778, 0.9386, 0.8101], ["O", 0.2418, 0.6559, 0.7738], ["O", 0.7134, 0.7579, 0.9081], ["O", 0.6534, 0.8383, 0.9598], ["O", 0.686, 0.7057, 0.8398], ["Zr", 0.3233, 0.8103, 0.9311], ["O", 0.7991, 0.3765, 0.9062], ["O", 0.3433, 0.1772, 0.6618], ["O", 0.0014, 0.5802, 0.7988], ["Zr", 0.2148, 0.4747, 0.8841], ["Zr", 0.02, 0.329, 0.6842], ["Zr", 0.8316, 0.2824, 0.8683], ["O", 0.3254, 0.5573, 0.8459], ["O", 0.851, 0.3087, 0.7132], ["O", 0.0368, 0.2689, 0.8827], ["O", 0.7005, 0.3306, 0.8432]]}, "structure_after_r2scan": {"lattice_angstrom": [[9.567, 5.524, 0.0], [-9.567, 5.524, 0.0], [0.0, 0.0, 45.239]], "sites_fractional": [["Ga", 0.0063, 0.5025, 0.6213], ["Ga", 0.1696, 0.8334, 0.6214], ["Ga", 0.9969, 0.9996, 0.6225], ["Ga", 0.1687, 0.3322, 0.6201], ["Ga", 0.335, 0.6666, 0.6189], ["Ga", 0.333, 0.1653, 0.6214], ["Ga", 0.4991, 0.4982, 0.6214], ["Ga", 0.6662, 0.8354, 0.6215], ["Ga", 0.4998, 0.9988, 0.6212], ["Ga", 0.6643, 0.3303, 0.6212], ["Ga", 0.8348, 0.6676, 0.6136], ["Ga", 0.8341, 0.169, 0.6188], ["N", 0.1687, 0.668, 0.6056], ["N", 0.334, 0.0001, 0.6066], ["N", 0.1649, 0.1625, 0.6067], ["N", 0.3358, 0.4995, 0.6059], ["N", 0.5018, 0.834, 0.6059], ["N", 0.5001, 0.334, 0.6065], ["N", 0.6662, 0.6667, 0.6067], ["N", 0.8322, 0.9998, 0.6065], ["N", 0.6663, 0.1672, 0.6057], ["N", 0.8347, 0.4988, 0.6073], ["N", 0.0023, 0.835, 0.6065], ["N", 0.002, 0.3352, 0.6056], ["Ga", 0.167, 0.6671, 0.5629], ["Ga", 0.3339, 0.0004, 0.5635], ["Ga", 0.1666, 0.166, 0.5636], ["Ga", 0.3335, 0.4997, 0.563], ["Ga", 0.5004, 0.8341, 0.5631], ["Ga", 0.4996, 0.3332, 0.5634], ["Ga", 0.6646, 0.6667, 0.5626], ["Ga", 0.8333, 0.9999, 0.5633], ["Ga", 0.6661, 0.1662, 0.563], ["Ga", 0.8336, 0.4977, 0.5628], ["Ga", 0.0026, 0.8359, 0.5627], ["Ga", 0.0006, 0.3337, 0.5629], ["N", 0.0, 0.5, 0.5487], ["N", 0.1667, 0.8333, 0.5487], ["N", 0.0, 0.0, 0.5487], ["N", 0.1667, 0.3333, 0.5487], ["N", 0.3333, 0.6667, 0.5487], ["N", 0.3333, 0.1667, 0.5487], ["N", 0.5, 0.5, 0.5487], ["N", 0.6667, 0.8333, 0.5487], ["N", 0.5, 0.0, 0.5487], ["N", 0.6667, 0.3333, 0.5487], ["N", 0.8333, 0.6667, 0.5487], ["N", 0.8333, 0.1667, 0.5487], ["Ga", 0.0, 0.5, 0.5054], ["Ga", 0.1667, 0.8333, 0.5054], ["Ga", 0.0, 0.0, 0.5054], ["Ga", 0.1667, 0.3333, 0.5054], ["Ga", 0.3333, 0.6667, 0.5054], ["Ga", 0.3333, 0.1667, 0.5054], ["Ga", 0.5, 0.5, 0.5054], ["Ga", 0.6667, 0.8333, 0.5054], ["Ga", 0.5, 0.0, 0.5054], ["Ga", 0.6667, 0.3333, 0.5054], ["Ga", 0.8333, 0.6667, 0.5054], ["Ga", 0.8333, 0.1667, 0.5054], ["N", 0.1667, 0.6667, 0.4912], ["N", 0.3333, 1.0, 0.4912], ["N", 0.1667, 0.1667, 0.4912], ["N", 0.3333, 0.5, 0.4912], ["N", 0.5, 0.8333, 0.4912], ["N", 0.5, 0.3333, 0.4912], ["N", 0.6667, 0.6667, 0.4912], ["N", 0.8333, 1.0, 0.4912], ["N", 0.6667, 0.1667, 0.4912], ["N", 0.8333, 0.5, 0.4912], ["N", 0.0, 0.8333, 0.4912], ["N", 1.0, 0.3333, 0.4912], ["Ga", 0.1667, 0.6667, 0.448], ["Ga", 0.3333, 1.0, 0.448], ["Ga", 0.1667, 0.1667, 0.448], ["Ga", 0.3333, 0.5, 0.448], ["Ga", 0.5, 0.8333, 0.448], ["Ga", 0.5, 0.3333, 0.448], ["Ga", 0.6667, 0.6667, 0.448], ["Ga", 0.8333, 1.0, 0.448], ["Ga", 0.6667, 0.1667, 0.448], ["Ga", 0.8333, 0.5, 0.448], ["Ga", 0.0, 0.8333, 0.448], ["Ga", 1.0, 0.3333, 0.448], ["N", 0.0, 0.5, 0.4338], ["N", 0.1667, 0.8333, 0.4338], ["N", 0.0, 0.0, 0.4338], ["N", 0.1667, 0.3333, 0.4338], ["N", 0.3333, 0.6667, 0.4338], ["N", 0.3333, 0.1667, 0.4338], ["N", 0.5, 0.5, 0.4338], ["N", 0.6667, 0.8333, 0.4338], ["N", 0.5, 0.0, 0.4338], ["N", 0.6667, 0.3333, 0.4338], ["N", 0.8333, 0.6667, 0.4338], ["N", 0.8333, 0.1667, 0.4338], ["Ga", 0.0, 0.5, 0.3906], ["Ga", 0.1667, 0.8333, 0.3906], ["Ga", 0.0, 0.0, 0.3906], ["Ga", 0.1667, 0.3333, 0.3906], ["Ga", 0.3333, 0.6667, 0.3906], ["Ga", 0.3333, 0.1667, 0.3906], ["Ga", 0.5, 0.5, 0.3906], ["Ga", 0.6667, 0.8333, 0.3906], ["Ga", 0.5, 0.0, 0.3906], ["Ga", 0.6667, 0.3333, 0.3906], ["Ga", 0.8333, 0.6667, 0.3906], ["Ga", 0.8333, 0.1667, 0.3906], ["N", 0.1667, 0.6667, 0.3764], ["N", 0.3333, 1.0, 0.3764], ["N", 0.1667, 0.1667, 0.3764], ["N", 0.3333, 0.5, 0.3764], ["N", 0.5, 0.8333, 0.3764], ["N", 0.5, 0.3333, 0.3764], ["N", 0.6667, 0.6667, 0.3764], ["N", 0.8333, 1.0, 0.3764], ["N", 0.6667, 0.1667, 0.3764], ["N", 0.8333, 0.5, 0.3764], ["N", 0.0, 0.8333, 0.3764], ["N", 1.0, 0.3333, 0.3764], ["H", 0.3333, 1.0, 0.3539], ["H", 0.1667, 0.1667, 0.3539], ["H", 0.3333, 0.5, 0.3539], ["H", 0.5, 0.8333, 0.3539], ["H", 0.6667, 0.6667, 0.3539], ["H", 0.6667, 0.1667, 0.3539], ["H", 0.8333, 0.5, 0.3539], ["H", 0.0, 0.8333, 0.3539], ["H", 1.0, 0.3333, 0.3539], ["Ga", 0.0018, 0.4989, 0.0064], ["Ga", 0.1667, 0.8356, 0.0014], ["Ga", 0.9961, 0.9944, 0.0005], ["Ga", 0.1806, 0.3251, 0.0006], ["Ga", 0.3372, 0.6683, 0.9995], ["Ga", 0.3224, 0.1776, 0.0017], ["Ga", 0.5043, 0.5016, 0.9962], ["Ga", 0.664, 0.8346, 0.9995], ["Ga", 0.4967, 0.0019, 0.9968], ["Ga", 0.6632, 0.332, 0.9984], ["Ga", 0.8347, 0.6681, 0.9989], ["Ga", 0.8274, 0.1651, 0.997], ["N", 0.169, 0.6671, 0.0143], ["N", 0.3329, 0.0083, 0.0126], ["N", 0.1521, 0.1543, 0.0185], ["N", 0.3384, 0.5028, 0.0133], ["N", 0.4978, 0.8382, 0.014], ["N", 0.5016, 0.3368, 0.0136], ["N", 0.6689, 0.6682, 0.0134], ["N", 0.8314, 0.0019, 0.0132], ["N", 0.6633, 0.167, 0.0131], ["N", 0.8325, 0.4974, 0.0135], ["N", 0.9985, 0.8292, 0.0151], ["N", 0.0058, 0.331, 0.0112], ["Ga", 0.1689, 0.6682, 0.058], ["Ga", 0.3347, 0.0022, 0.0565], ["Ga", 0.1648, 0.1645, 0.0595], ["Ga", 0.3354, 0.501, 0.0566], ["Ga", 0.5004, 0.835, 0.0568], ["Ga", 0.5007, 0.3348, 0.0568], ["Ga", 0.6665, 0.6668, 0.0564], ["Ga", 0.8333, 0.0002, 0.0565], ["Ga", 0.6655, 0.1662, 0.0563], ["Ga", 0.8311, 0.4998, 0.0575], ["Ga", 0.9994, 0.8332, 0.0575], ["Ga", 0.0006, 0.3302, 0.0569], ["N", 0.0, 0.5, 0.0716], ["N", 0.1667, 0.8333, 0.0716], ["N", 0.0, 0.0, 0.0716], ["N", 0.1667, 0.3333, 0.0716], ["N", 0.3333, 0.6667, 0.0716], ["N", 0.3333, 0.1667, 0.0716], ["N", 0.5, 0.5, 0.0716], ["N", 0.6667, 0.8333, 0.0716], ["N", 0.5, 0.0, 0.0716], ["N", 0.6667, 0.3333, 0.0716], ["N", 0.8333, 0.6667, 0.0716], ["N", 0.8333, 0.1667, 0.0716], ["Ga", 0.0, 0.5, 0.1148], ["Ga", 0.1667, 0.8333, 0.1148], ["Ga", 0.0, 0.0, 0.1148], ["Ga", 0.1667, 0.3333, 0.1148], ["Ga", 0.3333, 0.6667, 0.1148], ["Ga", 0.3333, 0.1667, 0.1148], ["Ga", 0.5, 0.5, 0.1148], ["Ga", 0.6667, 0.8333, 0.1148], ["Ga", 0.5, 0.0, 0.1148], ["Ga", 0.6667, 0.3333, 0.1148], ["Ga", 0.8333, 0.6667, 0.1148], ["Ga", 0.8333, 0.1667, 0.1148], ["N", 0.1667, 0.6667, 0.129], ["N", 0.3333, 1.0, 0.129], ["N", 0.1667, 0.1667, 0.129], ["N", 0.3333, 0.5, 0.129], ["N", 0.5, 0.8333, 0.129], ["N", 0.5, 0.3333, 0.129], ["N", 0.6667, 0.6667, 0.129], ["N", 0.8333, 1.0, 0.129], ["N", 0.6667, 0.1667, 0.129], ["N", 0.8333, 0.5, 0.129], ["N", 0.0, 0.8333, 0.129], ["N", 1.0, 0.3333, 0.129], ["Ga", 0.1667, 0.6667, 0.1722], ["Ga", 0.3333, 1.0, 0.1722], ["Ga", 0.1667, 0.1667, 0.1722], ["Ga", 0.3333, 0.5, 0.1722], ["Ga", 0.5, 0.8333, 0.1722], ["Ga", 0.5, 0.3333, 0.1722], ["Ga", 0.6667, 0.6667, 0.1722], ["Ga", 0.8333, 1.0, 0.1722], ["Ga", 0.6667, 0.1667, 0.1722], ["Ga", 0.8333, 0.5, 0.1722], ["Ga", 0.0, 0.8333, 0.1722], ["Ga", 1.0, 0.3333, 0.1722], ["N", 0.0, 0.5, 0.1864], ["N", 0.1667, 0.8333, 0.1864], ["N", 0.0, 0.0, 0.1864], ["N", 0.1667, 0.3333, 0.1864], ["N", 0.3333, 0.6667, 0.1864], ["N", 0.3333, 0.1667, 0.1864], ["N", 0.5, 0.5, 0.1864], ["N", 0.6667, 0.8333, 0.1864], ["N", 0.5, 0.0, 0.1864], ["N", 0.6667, 0.3333, 0.1864], ["N", 0.8333, 0.6667, 0.1864], ["N", 0.8333, 0.1667, 0.1864], ["Ga", 0.0, 0.5, 0.2296], ["Ga", 0.1667, 0.8333, 0.2296], ["Ga", 0.0, 0.0, 0.2296], ["Ga", 0.1667, 0.3333, 0.2296], ["Ga", 0.3333, 0.6667, 0.2296], ["Ga", 0.3333, 0.1667, 0.2296], ["Ga", 0.5, 0.5, 0.2296], ["Ga", 0.6667, 0.8333, 0.2296], ["Ga", 0.5, 0.0, 0.2296], ["Ga", 0.6667, 0.3333, 0.2296], ["Ga", 0.8333, 0.6667, 0.2296], ["Ga", 0.8333, 0.1667, 0.2296], ["N", 0.1667, 0.6667, 0.2438], ["N", 0.3333, 1.0, 0.2438], ["N", 0.1667, 0.1667, 0.2438], ["N", 0.3333, 0.5, 0.2438], ["N", 0.5, 0.8333, 0.2438], ["N", 0.5, 0.3333, 0.2438], ["N", 0.6667, 0.6667, 0.2438], ["N", 0.8333, 1.0, 0.2438], ["N", 0.6667, 0.1667, 0.2438], ["N", 0.8333, 0.5, 0.2438], ["N", 0.0, 0.8333, 0.2438], ["N", 1.0, 0.3333, 0.2438], ["H", 0.3333, 1.0, 0.2663], ["H", 0.1667, 0.1667, 0.2663], ["H", 0.3333, 0.5, 0.2663], ["H", 0.5, 0.8333, 0.2663], ["H", 0.6667, 0.6667, 0.2663], ["H", 0.6667, 0.1667, 0.2663], ["H", 0.8333, 0.5, 0.2663], ["H", 0.0, 0.8333, 0.2663], ["H", 1.0, 0.3333, 0.2663], ["O", 0.7069, 0.0301, 0.7152], ["Zr", 0.1428, 0.2488, 0.7919], ["Zr", 0.2891, 0.0538, 0.8055], ["Zr", 0.6639, 0.1481, 0.6862], ["O", 0.9141, 0.6773, 0.9038], ["Zr", 0.832, 0.7887, 0.8716], ["O", 0.5509, 0.534, 0.956], ["O", 0.3056, 0.2081, 0.7794], ["O", 0.0225, 0.4895, 0.8587], ["O", 0.7305, 0.1235, 0.8343], ["O", 0.0955, 0.3551, 0.8195], ["O", 0.3506, 0.4648, 0.7813], ["O", 0.3572, 0.5044, 0.912], ["O", 0.838, 0.1844, 0.6598], ["Zr", 0.7441, 0.5112, 0.9254], ["O", 0.1954, 0.8566, 0.9046], ["O", 0.6591, 0.8188, 0.6622], ["O", 0.5831, 0.2278, 0.715], ["Zr", 0.8241, 0.9456, 0.694], ["Zr", 0.4986, 0.296, 0.8629], ["O", 0.6487, 0.765, 0.7168], ["O", 0.5033, 0.1815, 0.9028], ["O", 0.351, 0.6808, 0.9589], ["O", 0.4811, 0.0047, 0.9553], ["Sr", 0.4849, 0.8797, 0.7581], ["O", 0.0241, 0.967, 0.9], ["Zr", 0.8759, 0.1747, 0.7486], ["Zr", 0.6587, 0.1898, 0.7998], ["O", 0.9743, 0.1486, 0.7095], ["O", 0.6474, 0.6346, 0.7773], ["O", 0.6567, 0.3417, 0.957], ["O", 0.2787, 0.2784, 0.9724], ["Sr", 0.7736, 0.5502, 0.8148], ["O", 0.6003, 0.4601, 0.8953], ["O", 0.1724, 0.8242, 0.961], ["O", 0.1663, 0.7839, 0.7222], ["Zr", 0.1499, 0.5623, 0.8187], ["Zr", 0.1963, 0.6858, 0.6868], ["O", 0.8664, 0.6672, 0.9588], ["O", 0.8263, 0.315, 0.7715], ["O", 0.6125, 0.347, 0.7741], ["Zr", 0.455, 0.3779, 0.756], ["O", 0.0316, 0.511, 0.6615], ["Zr", 0.493, 0.6002, 0.8184], ["Sr", 0.4833, 0.9191, 0.8559], ["O", 0.0038, 0.9756, 0.9602], ["O", 0.9673, 0.972, 0.6622], ["Zr", 0.488, 0.6593, 0.6883], ["O", 0.5039, 0.5015, 0.6631], ["Zr", 0.4899, 0.3259, 0.6869], ["Zr", 0.7512, 0.3878, 0.7388], ["Zr", 0.5306, 0.684, 0.9307], ["O", 0.1256, 0.4997, 0.7114], ["Zr", 0.0912, 0.1233, 0.8685], ["Zr", 0.0882, 0.7122, 0.7634], ["Zr", 0.7493, 0.6843, 0.7393], ["O", 0.5157, 0.7856, 0.8085], ["Zr", 0.2617, 0.5255, 0.7441], ["O", 0.9106, 0.8631, 0.7211], ["Sr", 0.8384, 0.0125, 0.9267], ["O", 0.651, 0.3189, 0.6618], ["O", 0.7252, 0.1157, 0.8954], ["O", 0.362, 0.2475, 0.7219], ["O", 0.5073, 0.4223, 0.83], ["O", 0.4744, 0.8187, 0.9067], ["O", 0.2276, 0.7491, 0.8426], ["O", 0.3447, 0.6702, 0.6597], ["O", 0.9614, 0.0921, 0.7766], ["O", 0.8822, 0.6026, 0.748], ["O", 0.1441, 0.8836, 0.7843], ["Sr", 0.3888, 0.3083, 0.9277], ["O", 0.3705, 0.7144, 0.7153], ["O", 0.4102, 0.5034, 0.7227], ["O", 0.1446, 0.1091, 0.8258], ["O", 0.637, 0.486, 0.7216], ["O", 0.0957, 0.3387, 0.7558], ["O", 0.7994, 0.1695, 0.9575], ["O", 0.4602, 0.0522, 0.7875], ["O", 0.5177, 0.0072, 0.6611], ["O", 0.9534, 0.7327, 0.8486], ["O", 0.1628, 0.3299, 0.6599], ["O", 0.8829, 0.9794, 0.8576], ["O", 0.1697, 0.8229, 0.6616], ["Zr", 0.083, 0.6946, 0.8745], ["Zr", 0.0307, 0.8404, 0.9345], ["O", 0.1817, 0.6175, 0.9053], ["O", 0.4116, 0.1037, 0.8418], ["O", 0.7024, 0.0579, 0.7751], ["O", 0.2962, 0.2523, 0.8774], ["Zr", 0.6444, 0.1757, 0.9292], ["Sr", 0.1604, 0.0013, 0.6986], ["Sr", 0.7748, 0.9397, 0.8105], ["O", 0.2406, 0.6564, 0.7741], ["O", 0.7105, 0.7551, 0.9079], ["O", 0.6528, 0.8363, 0.9597], ["O", 0.685, 0.7047, 0.8396], ["Zr", 0.322, 0.8104, 0.9312], ["O", 0.7995, 0.3755, 0.9061], ["O", 0.3428, 0.1766, 0.6619], ["O", 0.0016, 0.5804, 0.7992], ["Zr", 0.2123, 0.4744, 0.8843], ["Zr", 0.0188, 0.3273, 0.6847], ["Zr", 0.8309, 0.2806, 0.8679], ["O", 0.3262, 0.5602, 0.8465], ["O", 0.8503, 0.3103, 0.7135], ["O", 0.0385, 0.2677, 0.8833], ["O", 0.7026, 0.3331, 0.8432]]}, "definitions": "The barrier for holes is the channel's valence edge less the insulator's, and that for electrons is the insulator's conduction edge less the channel's. By our own rule, the glass's valence edge passes over one filled level for every 20 anions, which in oxides usually puts it 0.2 to 0.7 eV under the highest, and with nitrogen can put it further. Its conduction edge passes over up to as many empty levels that are spread over fewer than ten atoms.", "run_times": ["r²SCAN and HSE06 on the channel's crystal (4 atoms): 11 s on 16 vCPUs (Intel Xeon).", "melt, quench and vibrations of the glass with PET-MAD, 6 runs (98 atoms): 1,783 to 4,442 s each on 4 vCPUs (AMD EPYC).", "r²SCAN relaxation of the glass in the DFT code, 6 runs (98 atoms): 86 to 854 s each on 16 vCPUs (AMD EPYC).", "levels of the glass in the DFT code, once with HSE06 and twice with dielectric-dependent PBE0, 6 runs (98 atoms): 192 to 297 s each on 16 vCPUs (AMD EPYC, Intel Xeon).", "melt and quench of the insulator on the channel with PET-MAD, 10 runs (275 atoms): 1,484 to 3,300 s each on 16 vCPUs (AMD EPYC).", "r²SCAN relaxation of the stack in the DFT code, 10 runs (365 atoms): 308 to 702 s each on 16 vCPUs (AMD EPYC, Intel Xeon)."]}